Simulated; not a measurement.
{"formula": "C18H14BrN", "space_group": "P1", "property": "relaxed structure and formation energy", "method": {"name": "r²SCAN+rVV10", "program": "dft", "known_error": "On molecular and organic crystals with hydrogen in our tests, none with a Hubbard U, it put 14 formation energies 0.1 eV per atom below their measured enthalpies, and made volumes 5% too small, on average. Its competing phases and elements may have used any of our builds. Put on one zero, their energies agreed within 0.13 meV per atom in nine of ten, but about one magnetic run in fifty ended in another state."}, "notes": ["The hull is built from a list of measured and predicted phases of these elements, in the same method. Most of those were relaxed by a learned potential and then loosely by DFT, which in a few left the potential's cell as it was.", "The formation energy leaves out zero-point energy, which matters with so much hydrogen.", "The cohesive energy is relative to free atoms, and not to free molecules.", "An organic compound can lie far above the hull and still keep, since its bonds change only over high barriers.", "The groups are judged by their atoms' distances, and leave out bonds to metals.", "A label such as C1 counts that element's sites, in the structure's order.", "The formation energy is relative to graphite, H₂ molecules, N₂ molecules and solid Br₂.", "Our list of phases has no other structure of this formula, so none was compared.", "In a crystal of molecules, the gap in r²SCAN+rVV10 was typically 35 to 45% narrower than by G₀W₀ in our tests."], "caution": "Some of these results are doubtful; see the notes after them.", "values": {"formation_energy_eV_per_atom": 0.064, "energy_above_hull_meV_per_atom": 265, "cohesive_energy_eV_per_atom": 5.16, "band_gap_eV": 3.19, "gap_is_direct": false, "least_direct_gap_eV": 3.22, "density_g_per_cm3": 1.53, "volume_Å3_per_atom": 10.36, "magnetic_order": "none", "covalent_groups_of_non_metals_per_formula_unit": {"C18H14BrN": 1}, "dimensions_of_bonding": 0, "is_polar": true, "nearest_neighbours_Å": {"C–H": 1.08, "C–N": 1.16, "C–C": 1.34, "C–Br": 1.9}, "neighbours": {"C1, C2, C21, C22, C23 and C36": "1 H at 1.08 Å and 3 C at 1.42 to 1.53 Å", "C3, C4, C5, C6, C7, C9, C10, C13, C15, C16, C17, C18, C19, C20, C25, C26, C28, C29, C30, C31, C33 and C34": "1 H at 1.08 to 1.09 Å and 2 C at 1.34 to 1.46 Å (C–C–C 119 to 127°)", "C8 and C14": "1 N at 1.16 Å and 1 C at 1.42 Å (N–C–C 177 to 178°)", "C11 and C12": "2 C at 1.39 Å (121 to 122° apart) and 1 Br at 1.90 to 1.91 Å", "C24, C27, C32 and C35": "3 C at 1.40 to 1.48 Å", "H1, H2, H3, H4, H5, H6, H7, H8, H9, H10, H11, H12, H13, H14, H15, H16, H17, H18, H19, H20, H21, H22, H23, H24, H25, H26, H27 and H28": "1 C at 1.08 to 1.09 Å", "N1 and N2": "1 C at 1.16 Å", "Br1 and Br2": "1 C at 1.90 to 1.91 Å"}, "lowest_mixture_of_other_formulas": [{"formula": "C", "share_of_atoms": 0.456}, {"formula": "CH4", "space_group": "I-43m", "share_of_atoms": 0.368, "formation_energy_eV_per_atom": -0.258, "structure_is_from": "the Materials Project"}, {"formula": "NH4Br", "space_group": "P-43m", "share_of_atoms": 0.176, "formation_energy_eV_per_atom": -0.6, "structure_is_from": "the Materials Project"}], "energy_above_that_mixture_meV_per_atom": 265}, "structure": {"cell": {"a": 6.891, "b": 9.01, "c": 12.026, "alpha": 79.04, "beta": 74.05, "gamma": 88.84}, "sites": [["C", "1a", 0, 0, 0], ["C", "1a", -0.0127, 0.8706, 0.9365], ["C", "1a", 0.0644, 0.0074, 0.4455], ["C", "1a", 0.0971, 0.4402, 0.8423], ["C", "1a", 0.1385, 0.2571, 0.2618], ["C", "1a", 0.1227, 0.2526, 0.6799], ["C", "1a", 0.2415, 0.0944, 0.4178], ["C", "1a", 0.1926, 0.065, 0.9887], ["C", "1a", 0.276, 0.2204, 0.3268], ["C", "1a", 0.283, 0.4216, 0.7645], ["C", "1a", 0.2937, 0.3267, 0.6849], ["C", "1a", 0.3675, 0.6845, 0.2986], ["C", "1a", 0.3822, 0.8266, 0.2273], ["C", "1a", 0.4663, 0.5552, 0.0064], ["C", "1a", 0.3909, 0.8754, 0.6675], ["C", "1a", 0.4302, 0.7835, 0.5833], ["C", "1a", 0.5359, 0.5978, 0.2995], ["C", "1a", 0.5222, 0.8831, 0.7354], ["C", "1a", 0.5701, 0.8815, 0.154], ["C", "1a", 0.6023, 0.6982, 0.5681], ["C", "1a", 0.6615, 0.4946, 0.995], ["C", "1a", 0.6785, 0.3337, 0.0598], ["C", "1a", 0.722, 0.3698, 0.9255], ["C", "1a", 0.6959, 0.7968, 0.7214], ["C", "1a", 0.7322, 0.7034, 0.6375], ["C", "1a", 0.7222, 0.6544, 0.2258], ["C", "1a", 0.742, 0.796, 0.1514], ["C", "1a", 0.8138, 0.2012, 0.2197], ["C", "1a", 0.8349, 0.307, 0.1217], ["C", "1a", 0.8275, 0.8728, 0.8776], ["C", "1a", 0.8439, 0.8025, 0.7868], ["C", "1a", 0.9232, 0.3636, 0.8419], ["C", "1a", 0.9252, 0.0441, 0.3809], ["C", "1a", 0.9389, 0.2713, 0.7589], ["C", "1a", 0.9612, 0.1684, 0.2869], ["C", "1a", 0.9443, 0.842, 0.0707], ["H", "1a", 0.0335, 0.9099, 0.5169], ["H", "1a", 0.0928, 0.5152, 0.9035], ["H", "1a", 0.067, 0.7834, 0.0985], ["H", "1a", 0.1681, 0.3565, 0.192], ["H", "1a", 0.131, 0.1826, 0.615], ["H", "1a", 0.1301, 0.8263, 0.8937], ["H", "1a", 0.3521, 0.0658, 0.4667], ["H", "1a", 0.2502, 0.8944, 0.2289], ["H", "1a", 0.4112, 0.2909, 0.307], ["H", "1a", 0.2576, 0.9434, 0.6794], ["H", "1a", 0.4165, 0.4815, 0.7662], ["H", "1a", 0.3283, 0.7784, 0.5295], ["H", "1a", 0.5363, 0.2712, 0.1024], ["H", "1a", 0.5227, 0.4886, 0.3577], ["H", "1a", 0.4914, 0.9585, 0.7981], ["H", "1a", 0.6001, 0.3259, 0.8988], ["H", "1a", 0.5782, 0.9922, 0.0985], ["H", "1a", 0.6344, 0.6269, 0.5026], ["H", "1a", 0.6765, 0.1302, 0.2528], ["H", "1a", 0.7785, 0.5751, 0.9918], ["H", "1a", 0.6916, 0.9326, 0.9109], ["H", "1a", 0.7878, 0.9748, 0.4025], ["H", "1a", 0.8051, 0.2127, 0.7557], ["H", "1a", 0.8655, 0.6353, 0.6268], ["H", "1a", 0.8546, 0.5871, 0.2258], ["H", "1a", 0.8807, 0.0803, 0.0022], ["H", "1a", 0.9724, 0.3772, 0.0852], ["H", "1a", 0.9806, 0.7411, 0.7579], ["N", "1a", 0.3042, 0.5987, 0.0174], ["N", "1a", 0.3517, 0.1143, 0.9783], ["Br", "1a", 0.1118, 0.6052, 0.3976], ["Br", "1a", 0.548, 0.2932, 0.5811]], "relaxed_in": "r²SCAN+rVV10", "before_relaxation": {"source": "a measured one from the Crystallography Open Database", "space_group": "P1", "cell": {"a": 6.99, "b": 9.744, "c": 11.859, "alpha": 78.85, "beta": 73.27, "gamma": 88.63}, "sites": [["C", "1a", 0, 0, 0], ["C", "1a", 0.002, 0.8827, 0.9314], ["C", "1a", 0.0266, 0.0088, 0.4217], ["C", "1a", 0.0504, 0.4388, 0.8337], ["C", "1a", 0.0613, 0.2678, 0.2762], ["C", "1a", 0.0811, 0.2533, 0.6852], ["C", "1a", 0.1845, 0.0963, 0.4108], ["C", "1a", 0.1936, 0.0622, 0.9879], ["C", "1a", 0.1992, 0.2268, 0.3387], ["C", "1a", 0.2329, 0.4201, 0.7562], ["C", "1a", 0.2472, 0.3251, 0.6829], ["C", "1a", 0.3893, 0.6869, 0.2922], ["C", "1a", 0.4001, 0.821, 0.2288], ["C", "1a", 0.4229, 0.5536, 0.0018], ["C", "1a", 0.4272, 0.8871, 0.6525], ["C", "1a", 0.4507, 0.7879, 0.5836], ["C", "1a", 0.5553, 0.6114, 0.2866], ["C", "1a", 0.5634, 0.8953, 0.7168], ["C", "1a", 0.5835, 0.8762, 0.1571], ["C", "1a", 0.601, 0.6951, 0.5793], ["C", "1a", 0.6182, 0.4953, 0.9898], ["C", "1a", 0.6301, 0.3481, 0.0568], ["C", "1a", 0.6767, 0.38, 0.9214], ["C", "1a", 0.7144, 0.8016, 0.7182], ["C", "1a", 0.7356, 0.7044, 0.6467], ["C", "1a", 0.7396, 0.6673, 0.212], ["C", "1a", 0.7538, 0.7998, 0.1475], ["C", "1a", 0.7571, 0.2169, 0.2172], ["C", "1a", 0.7825, 0.3156, 0.119], ["C", "1a", 0.8441, 0.878, 0.8709], ["C", "1a", 0.8627, 0.8132, 0.7815], ["C", "1a", 0.8749, 0.3651, 0.8407], ["C", "1a", 0.887, 0.0487, 0.3595], ["C", "1a", 0.8961, 0.273, 0.7626], ["C", "1a", 0.9025, 0.1789, 0.2839], ["C", "1a", 0.9552, 0.8507, 0.0661], ["H", "1a", 0.0126, 0.9211, 0.4717], ["H", "1a", 0.0422, 0.5027, 0.8837], ["H", "1a", 0.0601, 0.8078, 0.0922], ["H", "1a", 0.0749, 0.3565, 0.228], ["H", "1a", 0.0911, 0.1903, 0.6342], ["H", "1a", 0.1271, 0.8478, 0.8922], ["H", "1a", 0.2792, 0.0682, 0.4511], ["H", "1a", 0.2861, 0.8734, 0.2341], ["H", "1a", 0.3033, 0.2884, 0.3319], ["H", "1a", 0.3222, 0.9482, 0.6567], ["H", "1a", 0.3453, 0.4713, 0.7535], ["H", "1a", 0.3628, 0.7833, 0.5385], ["H", "1a", 0.4891, 0.3108, 0.0902], ["H", "1a", 0.5461, 0.5217, 0.3328], ["H", "1a", 0.5523, 0.9665, 0.7602], ["H", "1a", 0.5631, 0.3478, 0.9032], ["H", "1a", 0.593, 0.9675, 0.1139], ["H", "1a", 0.6139, 0.6268, 0.5328], ["H", "1a", 0.635, 0.1674, 0.2461], ["H", "1a", 0.7221, 0.5628, 0.9772], ["H", "1a", 0.726, 0.9234, 0.8979], ["H", "1a", 0.7814, 0.9873, 0.3685], ["H", "1a", 0.7843, 0.2235, 0.7621], ["H", "1a", 0.8406, 0.6433, 0.6423], ["H", "1a", 0.8529, 0.614, 0.2063], ["H", "1a", 0.887, 0.0625, 0.0066], ["H", "1a", 0.9034, 0.3664, 0.0886], ["H", "1a", 0.9832, 0.77, 0.7554], ["N", "1a", 0.2664, 0.5933, 0.0089], ["N", "1a", 0.3468, 0.1077, 0.9771], ["Br", "1a", 0.1385, 0.6063, 0.3937], ["Br", "1a", 0.4973, 0.2945, 0.5783]]}}, "measured": ["Measured at an unlisted temperature: a = 6.990 Å, b = 9.744 Å, c = 11.859 Å, α = 78.85°, β = 73.27° and γ = 88.63° (Journal of the American Chemical Society, 2006; COD 4110743). The relaxed volume is 7.1% smaller. In the measured cell, the relaxed fractional coordinates put the farthest atom 0.62 Å from its measured place. One C atom's nearest N in the measured crystal lies at 1.13 Å, and in the relaxed one those two lie 1.16 Å apart. One C atom's 2 nearest C in the measured crystal lie at a mean of 1.36 Å, and in the relaxed one the same atoms lie at a mean of 1.39 Å. Either the calculation or the measurement may be at fault, since published coordinates are often much less sure than the cell."], "notes_on_the_results": {"notes": ["DFT reaches this structure both by itself and after a learned potential has taken the relaxation's first steps. No distortion of lower symmetry was looked for, except any that an order of spins or orbitals brings, so the crystal may be unstable against one.", "The crystal's relaxation moved far from the starting structure.", "Its volume ends 7% smaller and its cell's b ends 8% shorter than in the measured structure from which it began. The calculation leaves out thermal and zero-point expansion.", "The strongest bonds, judged by their lengths, form separate C₁₈H₁₄NBr groups, and the shortest contact between those is H–H at 2.20 Å. Between atoms other than H it is C–N at 3.29 Å.", "No moments survive from a start with parallel spins.", "The band gap is indirect, from the zone-boundary point k = (0.5, 0, 0.5) to the zone-boundary point k = (0, 0.5, 0). The least direct gap lies at the zone-boundary point k = (0, 0.5, 0). Here k is in the reciprocal axes of the conventional cell."]}, "run_times": {"relaxation_and_ground_state": ["The learned potential PET-MAD, first guess at the structure, which DFT may not use (68 atoms): 1.9 min on 4 vCPUs (AMD EPYC).", "r²SCAN+rVV10 single point, 2 runs (68 atoms, 18 k-points, spin-polarised): 34 to 64 s each on 16 vCPUs.", "r²SCAN+rVV10 relaxation, 4 runs (68 atoms): from 12 s (12 k-points, 2 steps) to 67 s (18 k-points, 12 steps) on 16 vCPUs (AMD EPYC), summing to 2.9 min.", "r²SCAN+rVV10 single point with band energies, 3 runs (68 atoms, 16 k-points): from 22 s (bands at 15 k-points) to 50 s (bands at 87 k-points) on 16 vCPUs (AMD EPYC), summing to 1.8 min.", "Together these used 1.8 vCPU-hours."]}}